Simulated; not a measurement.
{"formula": "NdYS3", "space_group": "Pnma", "property": "effective masses", "method": {"name": "r²SCAN without spin–orbit coupling or phonons, as the bare bands' conductivity masses, averaged over each edge's carriers at 300 K", "program": "Our DFT code and BoltzTraP2 26.3.1", "known_error": "We have no test with 4f electrons in the core, and in our tests against HSE06 with spin–orbit coupling, r²SCAN's mean masses were 8% off for the electrons of 12 semiconductors and 13% off for the holes of nine, which were mostly too light."}, "notes": ["A carrier's mass is the harmonic mean over directions.", "The distance to the next band is the least at one k-point, among the states within 0.1 eV of the edge.", "Real 4f levels, which are left out, can lie within the gap, and then take the place of a band edge.", "The remaining notes are on the crystal's structure and ground state.", "Nd is calculated as trivalent, with its 4f electrons held in the core, so their moment and levels are left out. Its PAW file is pslibrary's, regenerated with an added f projector that was set by agreement with VASP."], "values": {"electron_mass_mₑ": 0.41, "electron_masses_by_direction_mₑ": {"along b": 0.38, "along c": 0.4, "along a": 0.44}, "electron_density_of_states_mass_mₑ": 0.4, "effective_density_of_conduction_states_at_300_K_per_cm3": 6.4e+18, "conduction_bottom_at": "Γ", "distance_to_the_next_conduction_band_eV": 0.58, "hole_mass_mₑ": 0.98, "hole_masses_by_direction_mₑ": {"along a": 0.79, "along b": 1.0, "along c": 1.2}, "hole_density_of_states_mass_mₑ": 1.9, "effective_density_of_valence_states_at_300_K_per_cm3": 6.5e+19, "valence_top_at": "Γ", "distance_to_the_next_valence_band_eV": 0.0}, "structure": {"cell": {"a": 7.417, "b": 3.989, "c": 15.397}, "sites": [["Nd", "4c", 0.1431, 0.25, 0.2013], ["Y", "4c", 0.2692, 0.25, 0.9568], ["S", "4c", 0.0119, 0.25, 0.3947], ["S", "4c", 0.1494, 0.25, 0.7843], ["S", "4c", 0.3742, 0.25, 0.5625]], "relaxed_in": "r²SCAN", "starting_structure": "a calculated one from the Alexandria database"}, "ground_state": {"method": "r²SCAN", "program": "our DFT code", "energy_above_hull_meV_per_atom": 1, "magnetic_order_without_4f_moments": "none"}, "notes_on_the_results": {"notes": ["The remaining notes are on the crystal's structure and ground state.", "At its size, the gap in r²SCAN is typically 20 to 40% too narrow, by our tests, and can be under half the real one."]}, "run_times": {"this_property": ["Our DFT code, r²SCAN single point with band energies, 6 runs (20 atoms, 24 k-points): from 12 s (bands at 32 k-points) to 58 s (bands at 320 k-points) on 16 vCPUs (Intel Xeon), summing to 3.0 min.", "BoltzTraP2, band interpolation and Boltzmann transport (20 atoms, 7 bands, 606 irreducible k-points): 10 s on 4 vCPUs (AMD EPYC).", "Together these used 49 vCPU-minutes."]}}